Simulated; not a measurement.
{"material": "amorphous Ge₂₇Si₂₄Se₂₆Te₂₃", "nominal_atomic_percent": {"Ge": 27.0, "Se": 26.0, "Si": 24.0, "Te": 23.0}, "how_its_cells_were_made": "A learned potential (a NEP) cooled 6 melts of about 100 atoms (starting temperature 1200 K) at 0.7 K/ps, under 0.3 GPa, and another, PET-MAD, annealed them. VASP, in r²SCAN+rVV10 without spin, then relaxed each glass's atoms and volume at 0 K. The melts were cooled under a load, which was chosen to bring six trial glasses near their measured densities. So fast a quench leaves more disorder than a real glass has, and the composition may really crystallise or unmix.", "cell": "Number 2 of 6. One cell's values scatter about the glass's.", "atoms_in_the_cell": {"Ge": 27, "Se": 26, "Si": 24, "Te": 23}, "structure": {"method": "A learned potential's quench, last relaxed in r²SCAN+rVV10 by our DFT code.", "cubic_cell_side_angstrom": 14.21, "positions_angstrom": {"Ge": [[2.64, 3.6, 8.97], [0.23, 12.42, 2.87], [12.91, 5.69, 8.08], [6.24, 6.49, 4.58], [2.15, 11.9, 10.45], [4.89, 2.23, 5.81], [13.55, 0.53, 9.54], [1.15, 1.97, 10.31], [11.99, 6.46, 10.33], [2.46, 4.11, 4.28], [2.04, 13.06, 14.06], [11.59, 7.26, 6.57], [13.37, 1.91, 14.09], [0.76, 9.15, 12.49], [4.94, 14.02, 9.46], [11.02, 9.34, 1.86], [5.35, 14.01, 4.68], [0.17, 7.02, 11.2], [0.03, 3.14, 12.16], [9.19, 10.92, 2.64], [9.64, 0.2, 4.81], [13.87, 13.79, 13.57], [9.56, 10.82, 7.64], [10.31, 14.12, 0.95], [13.38, 9.34, 0.24], [12.87, 13.24, 11.39], [3.9, 2.98, 13.42]], "Se": [[9.51, 3.77, 0.85], [8.41, 7.4, 9.32], [12.76, 3.4, 7.27], [7.86, 8.6, 5.97], [14.18, 13.27, 7.7], [13.74, 0.99, 3.55], [1.67, 7.54, 9.36], [7.79, 1.05, 6.12], [2.41, 2.2, 5.69], [13.15, 7.61, 4.8], [6.6, 12.08, 5.55], [6.25, 2.13, 13.4], [5.85, 7.56, 11.7], [9.38, 7.54, 13.09], [8.14, 4.5, 11.45], [1.8, 10.2, 7.02], [9.65, 2.2, 9.24], [9.33, 13.99, 12.94], [3.62, 13.69, 7.42], [7.65, 10.59, 11.17], [7.69, 13.48, 9.47], [5.02, 6.15, 8.33], [10.42, 2.43, 4.68], [12.94, 4.56, 3.4], [11.08, 10.44, 12.43], [6.68, 5.7, 0.5]], "Si": [[7.98, 6.77, 11.47], [1.12, 5.62, 8.26], [9.37, 6.84, 5.56], [9.22, 11.77, 9.92], [11.18, 2.14, 0.94], [0.63, 1.99, 1.78], [4.82, 10.78, 4.91], [4.51, 4.91, 0.76], [1.22, 5.18, 12.47], [12.03, 2.46, 3.11], [6.13, 7.81, 9.43], [4.5, 7.16, 6.33], [8.93, 0.46, 7.99], [2.04, 12.24, 8.07], [11.93, 2.34, 9.08], [7.87, 9.24, 3.74], [10.59, 12.57, 11.67], [1.1, 5.69, 0.57], [8.96, 9.8, 12.87], [12.7, 9.5, 3.64], [8.89, 13.31, 2.77], [4.03, 9.5, 6.73], [7.63, 3.9, 13.62], [0.81, 4.2, 2.46]], "Te": [[10.83, 13.31, 7.0], [6.8, 0.42, 2.47], [3.17, 7.12, 0.8], [5.43, 9.16, 3.03], [3.47, 4.86, 11.33], [0.77, 9.62, 2.4], [13.0, 6.68, 0.36], [3.23, 10.05, 11.89], [2.1, 6.31, 5.81], [2.69, 0.14, 11.61], [12.3, 12.41, 0.97], [7.63, 10.83, 0.5], [9.41, 7.31, 2.93], [13.91, 10.92, 10.61], [2.82, 0.87, 1.48], [4.9, 4.17, 3.26], [8.05, 4.84, 6.07], [12.98, 11.6, 4.96], [5.55, 10.13, 8.63], [11.73, 9.33, 8.15], [11.89, 3.83, 11.21], [5.62, 2.19, 8.51], [3.29, 12.44, 3.83]]}}, "density": {"method": "The volume that VASP's r²SCAN+rVV10 gave after the learned potential's quench.", "known_error": "It was about 4% under the measured density in 32 chalcogenide glasses and films.", "g_per_cm3": 4.41}, "thermal_conductivity": {"method": "Calculated by the harmonic theory of Allen and Feldman, in r²SCAN+rVV10 without spin, by our plane-wave PAW DFT code. That relaxed the cell's atoms again at its volume, to 0.003 eV/Å, and found its force constants by perturbation theory, at 300 eV and Γ. They were interpolated to 4×4×4 wavevectors, with the long-ranged forces of the Born charges. A mode's diffusivity sums its couplings to the others by the heat flux, and we gave that sum's delta function a Gaussian's standard deviation of 0.45 meV, which is four spacings of the lower half of the modes. The modes have Bose–Einstein statistics, and the structure is frozen at every temperature. Anharmonicity, the long free paths of sound waves, any electrons' heat and a film's interfaces are left out.", "known_error": "It usually reads low, and it failed its check on changes. For about 35 chalcogenide glasses and films at room temperature, it gave a median of about 0.75 of the measured value, and 0.6 to 1.15 for eight in ten. Most bulk selenides read about 0.7, as did Ge₂Sb₂Te₅, the best-measured film, while one laboratory's films and two Te-rich glasses mostly read high. It followed the changes among bulk Ge–Ga–Se glasses, but among like tellurides it did worse than assuming none. Other temperatures are unchecked, and many such glasses soften or crystallise below 600 K.", "at_300_k_w_per_m_k": 0.173, "along_x_y_and_z_at_300_k_w_per_m_k": [0.157, 0.181, 0.18], "by_temperature_w_per_m_k": {"100 K": 0.154, "150 K": 0.164, "200 K": 0.169, "250 K": 0.171, "300 K": 0.173, "400 K": 0.174, "500 K": 0.175, "600 K": 0.175}}, "dielectric_response": {"method": "Perturbation theory in r²SCAN+rVV10 by our DFT code, on one shifted k-point, with the ions' part from the harmonic modes at Γ. One soft mode can dominate that part in a cell.", "known_error": "These weren't checked against measurements, and defect levels in a quenched cell's gap can inflate them. In 99 chalcogenide cells the electronic constant was a median 6% above that of a method in VASP, and the static one 9%. In this cell, the program warned that the k-points may be too few for this response.", "electronic_dielectric_constant": 11.2, "static_dielectric_constant": 16.0, "mean_born_charges_e": {"Ge": 1.24, "Se": -1.67, "Si": 1.75, "Te": -1.39}}, "run_times": ["r²SCAN+rVV10 relaxation, perturbation theory with a field and Allen–Feldman sums in our DFT code (100 atoms): 816 s on 16 vCPUs (AMD EPYC)."]}